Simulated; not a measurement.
{"formula": "CsLiReCl6", "space_group": "P312", "property": "magnetic ground state among collinear orders", "method": {"name": "r²SCAN+rVV10", "program": "dft", "known_error": "On insulators without a U in our tests, it told rightly whether a magnet has a net moment or is an antiferromagnet in 124 of 135, missed measured ordered moments by 0.4 μB on average, and gave an order to 9 of 22 that really have none. Its competing phases and elements may have used any of our builds. Put on one zero, their energies agreed within 0.13 meV per atom in nine of ten, but about one magnetic run in fifty ended in another state."}, "notes": ["The moments are spins alone, and a site's is that within a sphere whose radius is about 0.4 of its atom's shortest bond. That holds only a third to three quarters of a 4d or 5d ion's spin.", "The values with spin–orbit coupling rest on a further run, with no atom moved and the spins started along c. All the others leave it out.", "Without a U, the gap in r²SCAN+rVV10 of a compound with moments on an open d shell can be several times too narrow.", "With spin–orbit coupling a gap in r²SCAN+rVV10 is usually too narrow, so it needn't be nearer the real one than the gap without.", "The magnetic orders were compared without spin–orbit coupling, which is strong on Re, and can change which is lowest.", "The nearest spins form triangles, whose three spins can't all be opposed. So a non-collinear order, which this search leaves out, may be lower."], "caution": "Some of these results are doubtful; see the notes after them.", "values": {"magnetic_order": "antiferromagnetic", "kind_of_order_is_decided_in_this_method": true, "net_moment_μB_per_formula_unit": 0.0, "site_moments_μB": {"Re": [1.83, -1.83], "Cl": [0.05, -0.05]}, "with_spin_orbit": {"sizes_of_spin_moments_μB": {"Re": 1.79}}, "without_it_on_the_same_k_points": {"sizes_of_spin_moments_μB": {"Re": 1.83}}, "list_of_orders": [{"order": "the ground state's order (spins opposed in 2/3 of the Re–Re pairs at 6.34 Å and none at 7.79 Å)", "energy_meV_per_magnetic_atom": -3.5}, {"order": "spins opposed in 2/3 of the Re–Re pairs at 6.34 Å and all at 7.79 Å", "energy_meV_per_magnetic_atom": -3.4}, {"order": "spins opposed in none of the Re–Re pairs at 6.34 Å and all at 7.79 Å", "energy_meV_per_magnetic_atom": -0.5}, {"order": "parallel spins", "energy_meV_per_magnetic_atom": 0}]}, "structure": {"cell": {"a": 6.337, "c": 7.79}, "sites": [["Cs", "1a", 0, 0, 0], ["Li", "1d", "1/3", "2/3", 0.5], ["Re", "1f", "2/3", "1/3", 0.5], ["Cl", "6l", 0.3718, 0.0201, 0.6755]], "relaxed_in": "r²SCAN+rVV10", "starting_structure": "a calculated one from the Alexandria database"}, "ground_state": {"method": "r²SCAN+rVV10", "program": "dft", "energy_above_hull_meV_per_atom": 45}, "notes_on_the_results": {"notes": ["By their coarse meshes of k-points, the list's energies can be several meV off.", "Spins are opposed in 2/3 of the Re–Re pairs at 6.34 Å and in none at 7.79 Å. The spins form alternating (100) layers, 5.5 Å apart. With its spins parallel, the net moment is 3.00 μB per formula unit, which counts the spin outside the spheres too.", "This is the lowest state found from five collinear starts. The list's distances and energies, per Re, are from rougher runs with fewer k-points, on the structure relaxed from parallel spins. With the full k-points, and relaxed only where that promised a gain, this state lies 3.4 meV per Re below parallel spins. Relaxing this order promised next to no gain, so its structure is the one to which the parallel start relaxed. The list leaves out the state without moments, which lies at +1520."]}}